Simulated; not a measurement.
{"material": "amorphous SiO₂/largely crystalline HfO₂ with an oxide layer of 75% Nb and 25% La", "family": "dipole layers between amorphous silica and largely crystalline hafnia", "design": {"dopant": "Nb", "codopant": "La", "share": 25}, "added_cations_1e14_per_cm2": {"La": 1.81, "Nb": 5.44}, "method": "Learned potentials made this structure. NEP89 quenched the two films, and PET-MAD relaxed them, and then, with every mass set to 25 u, melted the middle of the stack at 5000 K, held it at 3200 K for 4.5 ps, cooled it to 1400 K in 9 ps and then to 100 K, and relaxed it. r²SCAN at 500 eV (PAW, Γ point, dipole correction) then relaxed it for up to 12 steps, towards 0.12 eV/Å. Atoms tagged 0 stayed where the potentials put them, and those tagged 2 moved as one body. The undoped stacks' and crystalline oxides' values were calculated beforehand in the DFT code, with the same PAW files. A threshold shift is the vacuum step of a blank, which is the same stack with a layer of HfO₂, less this stack's.", "check_against_measurements": "This method missed its check: for six elements, differences between mean shifts were 0.32 V off, where 0.25 was allowed and predicting no change gives 0.44. That supports a large change's direction, and not its size. The other quantities are unchecked. No measured shift was compared for Nb.", "limits": "There is no silicon channel, gate metal or fixed charge, and the layer was put at the interface by hand. The potentials have no explicit long-range electrostatics. PET-MAD's energies favour large dipoles more than r²SCAN's do, so it probably exaggerates differences between layers. The slab's free faces can set its gap. The melt's height is fixed by an assumed volume for each oxide, which the added thickness mostly repeats.", "note": "This is one small glass. Its step scatters from glass to glass by 0.6 to 1.2 V, depending on the layer, so only the mean of many is a prediction. A state's shares are as the DFT code divides it among the atoms, and another division would give other shares.", "zero_of_the_shifts": "The blank only adds HfO₂ to HfO₂, which should shift nothing, yet its vacuum step lies 0.26 ± 0.05 V from that of the stack with no layer, for an unknown cause. So the zero of these shifts is unsure by about that much, and those from the blank were mostly more negative than the measured ones. This layer's mean shift is negative from the blank and positive from the stack with no layer, so the calculation doesn't show which way it moves a threshold.", "threshold_shift_of_all_cells_V": {"mean": -0.256, "standard_error": 0.071, "cells": 127, "mean_from_the_stack_with_no_layer": 0.009}, "r2SCAN": {"vacuum_step_hafnia_less_silica_eV": -2.498, "slab_gap_eV": 1.498, "highest_filled_state_shares": {"O": 0.94, "Si": 0.06, "Hf": 0.0, "Nb": 0.0, "La": 0.0}, "lowest_empty_state_shares": {"O": 0.32, "Si": 0.01, "Hf": 0.05, "Nb": 0.59, "La": 0.03}, "threshold_shift_V": 0.853, "largest_force_left_eV_per_angstrom": 0.087, "dopants": {"La": {"effective_coordination_number": 5.69, "oxygen_bond_angstrom": 2.441, "share_of_its_oxygens_on_Si": 0.62, "share_of_its_oxygens_on_Hf": 0.0}, "Nb": {"effective_coordination_number": 4.34, "oxygen_bond_angstrom": 1.902, "share_of_its_oxygens_on_Si": 0.11, "share_of_its_oxygens_on_Hf": 0.7}}, "Si_O_Si_bridges": 45, "oxygens_on_one_Si": 6, "O_O_bonds": 0}, "structure_from_the_learned_potentials": {"cell_angstrom": [10.5, 10.5, 30.0], "elements": "O Si Si O O Si Si O O Si O O Si O O O O O Si O O O O O O O O O Si O O Si O O O Si Si O O O Si O O O Si O O Si O O Si Si Si O Si O O O O Si O O Si Si Si O Si Si O O O O O O Hf O Hf Hf O O O O Hf Hf O Hf O O O O O O Hf Hf O O Hf Hf O O Hf O O Hf Hf O O O O Hf Hf O O Hf O O Hf O O O O O Hf O O Hf O Hf O Hf O O O O Hf O O O Hf O O O O Hf O Nb O La O Nb O O O O Nb O O O Nb La O Nb O O Nb O O O O O", "tags": "01110100000101101000111101010101000000001111011110100011100101011101100111221122212122111222121122112212222111121121112212121211122222121122112111111111111111111111111111", "positions_angstrom": [[0.079, 10.281, 7.788], [7.878, 3.914, 11.652], [7.153, 6.725, 12.495], [0.736, 3.516, 9.901], [1.404, 2.57, 7.584], [6.522, 3.755, 9.095], [5.028, 10.358, 7.152], [2.867, 2.865, 5.474], [10.083, 4.404, 7.808], [9.795, 4.608, 6.196], [2.537, 8.238, 8.556], [7.922, 3.643, 10.094], [1.362, 2.436, 5.963], [9.531, 9.934, 11.882], [4.585, 0.548, 11.12], [9.0, 10.304, 5.629], [7.974, 7.655, 11.436], [5.268, 10.115, 8.731], [1.043, 3.939, 8.384], [8.203, 4.44, 5.845], [8.744, 9.208, 9.505], [5.68, 7.3, 12.831], [9.562, 2.495, 14.662], [0.942, 9.383, 10.238], [4.459, 1.349, 6.849], [7.463, 2.624, 12.721], [0.972, 0.906, 5.572], [4.598, 8.525, 10.826], [0.024, 10.211, 6.15], [3.121, 6.773, 12.196], [4.045, 9.175, 6.619], [4.559, 2.213, 11.02], [6.815, 3.069, 7.628], [0.403, 8.743, 5.629], [2.076, 5.134, 7.989], [9.358, 0.05, 8.84], [3.682, 5.298, 8.211], [0.218, 3.483, 5.436], [10.279, 6.094, 5.746], [7.656, 1.917, 5.509], [4.279, 7.919, 12.314], [1.884, 4.439, 11.858], [6.989, 5.22, 11.973], [3.104, 2.58, 10.425], [0.621, 7.326, 6.369], [3.498, 5.448, 9.898], [4.77, 2.536, 12.566], [5.336, 9.868, 10.307], [6.827, 9.98, 11.06], [2.228, 7.192, 6.159], [0.249, 0.178, 11.037], [4.264, 2.882, 6.32], [7.805, 0.562, 6.374], [8.265, 0.832, 7.919], [8.395, 3.309, 13.931], [5.662, 2.604, 9.943], [5.871, 5.17, 9.048], [6.435, 10.212, 6.37], [4.238, 3.925, 7.577], [2.44, 5.855, 11.017], [4.31, 6.599, 7.458], [1.215, 6.75, 10.374], [3.308, 7.849, 7.168], [1.682, 2.926, 11.045], [1.118, 7.979, 9.267], [9.904, 1.045, 9.958], [7.058, 3.302, 6.057], [8.286, 9.185, 11.073], [3.928, 9.107, 13.392], [5.545, 3.432, 5.44], [0.199, 7.421, 7.954], [9.221, 4.159, 12.647], [4.34, 7.583, 20.964], [7.469, 5.437, 18.611], [4.213, 3.775, 23.038], [0.331, 3.778, 24.513], [0.331, 8.945, 20.457], [6.734, 4.456, 16.798], [5.628, 5.53, 22.556], [3.099, 5.525, 22.75], [2.773, 0.274, 24.561], [10.139, 5.883, 18.583], [6.876, 2.024, 24.139], [0.439, 5.573, 20.439], [8.35, 5.526, 22.751], [6.877, 9.024, 24.139], [2.496, 10.049, 17.064], [5.232, 3.399, 15.72], [4.504, 9.17, 18.76], [8.022, 7.274, 24.563], [5.582, 3.778, 24.511], [5.626, 2.028, 22.553], [0.444, 9.176, 16.921], [1.628, 9.023, 24.14], [4.447, 0.235, 20.9], [10.04, 3.797, 20.917], [1.627, 5.524, 24.141], [4.214, 7.275, 23.04], [9.903, 8.721, 18.681], [1.729, 7.411, 17.791], [1.627, 2.024, 24.139], [0.332, 0.278, 24.512], [2.304, 1.979, 19.849], [9.465, 3.775, 23.039], [9.464, 7.277, 23.039], [0.331, 7.28, 24.515], [0.377, 2.029, 22.555], [5.323, 4.197, 18.296], [7.647, 4.272, 14.926], [5.878, 8.897, 20.402], [5.986, 5.174, 20.094], [3.1, 9.024, 22.751], [2.832, 4.588, 17.038], [8.404, 7.145, 19.101], [8.023, 0.274, 24.561], [4.358, 3.924, 20.747], [3.091, 7.663, 19.375], [6.986, 8.478, 18.54], [2.772, 7.272, 24.563], [3.099, 2.027, 22.75], [1.972, 4.885, 19.386], [8.349, 9.026, 22.751], [3.486, 3.597, 18.87], [2.773, 3.774, 24.564], [9.563, 7.236, 20.856], [9.463, 0.276, 23.038], [10.029, 0.282, 20.884], [0.401, 2.037, 20.43], [10.261, 0.505, 16.598], [4.212, 0.276, 23.038], [5.581, 0.279, 24.512], [0.378, 5.53, 22.556], [8.35, 2.026, 22.749], [5.581, 7.278, 24.514], [5.537, 7.762, 17.251], [0.378, 9.028, 22.555], [7.734, 9.755, 13.796], [6.926, 3.367, 20.482], [6.878, 5.524, 24.14], [5.628, 9.028, 22.556], [9.259, 8.418, 16.078], [10.155, 2.207, 18.64], [8.023, 3.774, 24.563], [3.35, 0.437, 18.866], [6.215, 9.118, 15.833], [3.127, 9.369, 15.301], [0.908, 6.194, 15.586], [5.812, 0.674, 13.395], [7.949, 2.796, 17.107], [1.235, 5.579, 17.27], [1.106, 1.477, 11.696], [7.022, 0.21, 20.46], [4.017, 0.759, 15.078], [2.033, 9.592, 19.663], [9.702, 2.312, 16.848], [0.244, 3.887, 16.567], [1.39, 8.946, 15.037], [4.625, 6.546, 18.656], [6.0, 1.734, 20.543], [0.676, 4.479, 14.159], [7.997, 6.886, 13.866], [7.756, 8.412, 15.008], [4.976, 1.744, 18.967], [3.868, 7.889, 16.034], [3.628, 2.545, 15.709], [2.393, 3.118, 14.515], [3.041, 2.053, 17.442], [6.643, 6.451, 16.309], [6.925, 7.054, 20.573], [1.593, 7.261, 20.664]]}, "structure_after_r2SCAN": {"cell_angstrom": [10.5, 10.5, 30.0], "elements": "O Si Si O O Si Si O O Si O O Si O O O O O Si O O O O O O O O O Si O O Si O O O Si Si O O O Si O O O Si O O Si O O Si Si Si O Si O O O O Si O O Si Si Si O Si Si O O O O O O Hf O Hf Hf O O O O Hf Hf O Hf O O O O O O Hf Hf O O Hf Hf O O Hf O O Hf Hf O O O O Hf Hf O O Hf O O Hf O O O O O Hf O O Hf O Hf O Hf O O O O Hf O O O Hf O O O O Hf O Nb O La O Nb O O O O Nb O O O Nb La O Nb O O Nb O O O O O", "tags": "01110100000101101000111101010101000000001111011110100011100101011101100111221122212122111222121122112212222111121121112212121211122222121122112111111111111111111111111111", "positions_angstrom": [[0.079, 10.281, 7.788], [7.981, 3.821, 11.611], [7.249, 6.642, 12.436], [0.769, 3.508, 9.902], [1.404, 2.57, 7.584], [6.553, 3.718, 9.108], [5.028, 10.358, 7.152], [2.867, 2.865, 5.474], [10.083, 4.404, 7.808], [9.795, 4.608, 6.196], [2.537, 8.238, 8.556], [7.98, 3.514, 10.066], [1.362, 2.436, 5.963], [9.571, 9.935, 11.878], [4.59, 0.499, 11.117], [9.0, 10.304, 5.629], [8.01, 7.622, 11.386], [5.268, 10.115, 8.731], [1.043, 3.939, 8.384], [8.203, 4.44, 5.845], [8.756, 9.214, 9.52], [5.762, 7.164, 12.813], [9.715, 2.424, 14.633], [0.958, 9.375, 10.231], [4.459, 1.349, 6.849], [7.581, 2.55, 12.727], [0.972, 0.906, 5.572], [4.689, 8.463, 10.808], [0.024, 10.211, 6.15], [3.18, 6.758, 12.188], [4.045, 9.175, 6.619], [4.61, 2.165, 11.024], [6.815, 3.069, 7.628], [0.403, 8.743, 5.629], [2.076, 5.134, 7.989], [9.358, 0.05, 8.84], [3.682, 5.298, 8.211], [0.218, 3.483, 5.436], [10.279, 6.094, 5.746], [7.656, 1.917, 5.509], [4.392, 7.848, 12.291], [1.922, 4.438, 11.847], [7.111, 5.131, 11.932], [3.155, 2.577, 10.466], [0.621, 7.326, 6.369], [3.526, 5.443, 9.887], [4.892, 2.469, 12.565], [5.365, 9.841, 10.296], [6.852, 9.972, 11.061], [2.228, 7.192, 6.159], [0.275, 0.176, 11.02], [4.264, 2.882, 6.32], [7.805, 0.562, 6.374], [8.265, 0.832, 7.919], [8.564, 3.236, 13.877], [5.686, 2.541, 9.919], [5.953, 5.146, 9.121], [6.435, 10.212, 6.37], [4.238, 3.925, 7.577], [2.474, 5.858, 11.006], [4.31, 6.599, 7.458], [1.243, 6.75, 10.38], [3.308, 7.849, 7.168], [1.717, 2.914, 11.038], [1.121, 7.974, 9.263], [9.925, 1.046, 9.951], [7.058, 3.302, 6.057], [8.318, 9.172, 11.095], [4.104, 9.055, 13.372], [5.545, 3.432, 5.44], [0.199, 7.421, 7.954], [9.359, 4.049, 12.572], [4.629, 7.513, 20.892], [7.701, 5.42, 18.505], [4.502, 3.715, 22.968], [0.62, 3.718, 24.443], [0.597, 8.884, 20.386], [6.948, 4.454, 16.697], [5.917, 5.47, 22.485], [3.388, 5.465, 22.68], [3.062, 0.214, 24.491], [10.399, 5.822, 18.517], [7.165, 1.964, 24.069], [0.706, 5.518, 20.369], [8.639, 5.465, 22.68], [7.166, 8.963, 24.069], [2.662, 10.009, 17.047], [5.42, 3.45, 15.62], [4.754, 9.136, 18.693], [8.311, 7.213, 24.492], [5.871, 3.718, 24.44], [5.914, 1.968, 22.483], [0.615, 9.148, 16.802], [1.917, 8.962, 24.07], [4.728, 0.17, 20.838], [10.314, 3.743, 20.853], [1.916, 5.464, 24.071], [4.503, 7.215, 22.97], [10.168, 8.657, 18.604], [2.009, 7.322, 17.745], [1.916, 1.964, 24.068], [0.62, 0.218, 24.442], [2.527, 1.921, 19.771], [9.753, 3.715, 22.968], [9.752, 7.216, 22.969], [0.62, 7.219, 24.445], [0.666, 1.968, 22.485], [5.56, 4.162, 18.22], [7.89, 4.262, 14.871], [6.145, 8.886, 20.338], [6.211, 5.178, 19.997], [3.389, 8.964, 22.68], [3.072, 4.46, 16.93], [8.654, 7.11, 19.028], [8.312, 0.213, 24.491], [4.619, 3.878, 20.679], [3.352, 7.619, 19.324], [7.248, 8.468, 18.507], [3.061, 7.212, 24.493], [3.388, 1.966, 22.679], [2.236, 4.84, 19.297], [8.638, 8.965, 22.68], [3.747, 3.527, 18.792], [3.062, 3.714, 24.494], [9.833, 7.172, 20.782], [9.752, 0.216, 22.967], [10.29, 0.211, 20.822], [0.63, 1.973, 20.351], [10.43, 0.463, 16.535], [4.501, 0.215, 22.968], [5.87, 0.219, 24.441], [0.667, 5.469, 22.486], [8.638, 1.966, 22.679], [5.87, 7.218, 24.444], [5.773, 7.811, 17.191], [0.666, 8.968, 22.484], [7.778, 9.508, 13.633], [7.174, 3.349, 20.388], [7.167, 5.464, 24.07], [5.917, 8.968, 22.486], [9.468, 8.353, 15.939], [10.317, 2.131, 18.597], [8.312, 3.714, 24.493], [3.574, 0.39, 18.785], [6.458, 9.166, 15.835], [3.334, 9.386, 15.264], [1.112, 6.16, 15.566], [5.935, 0.586, 13.348], [8.113, 2.779, 17.041], [1.486, 5.516, 17.228], [1.139, 1.468, 11.686], [7.286, 0.198, 20.398], [4.167, 0.767, 15.056], [2.304, 9.535, 19.639], [9.871, 2.275, 16.797], [0.454, 3.822, 16.538], [1.603, 8.97, 14.955], [4.905, 6.517, 18.586], [6.262, 1.724, 20.469], [0.792, 4.485, 14.107], [8.144, 6.764, 13.78], [7.9, 8.265, 14.951], [5.197, 1.714, 18.917], [4.096, 7.911, 16.004], [3.797, 2.616, 15.633], [2.523, 3.119, 14.444], [3.313, 1.989, 17.365], [6.911, 6.52, 16.219], [7.206, 7.018, 20.509], [1.86, 7.2, 20.606]]}, "run_times": ["melt and quench of 2 cells with the learned potential PET-MAD, 64 runs (170 atoms): 2,543 to 5,488 s each on 4 vCPUs (AMD EPYC, Intel Xeon).", "r²SCAN relaxation, 128 runs (170 atoms): 110 to 845 s each on 16 vCPUs (AMD EPYC, Intel Xeon).", "HSE06 single point, 4 runs (170 atoms): 463 to 545 s each on 16 vCPUs (AMD EPYC)."]}